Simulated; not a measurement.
{"formula": "Pd3B", "space_group": "Pnma", "property": "phonon-limited electrical resistivity", "method": {"name": "Harmonic phonons and their coupling to the electrons by linear response in r²SCAN, without spin–orbit coupling, and then the Boltzmann equation, whose result our own script scales to the converged plasma energy", "program": "dft", "known_error": "In our tests it gave 0.35 to 1.6 times the measured resistivities of 37 compounds, and typically 0.85 times."}, "notes": ["The mesh of phonons stands for a supercell 12 Å wide. The electrons' smearing of 0.4 eV, with which the phonons were calculated, can hide a weak charge-density wave. For the sums over the Fermi surface, the phonons and their coupling were interpolated onto a much denser mesh.", "The resistivity that is given without an axis is the inverse of the conductivity's mean over directions, the mean free path is a mean too, and the plasma energy a root mean square.", "In our tests on 20 superconductors, λ in r²SCAN was typically 1.5 times the value inferred from experiment."], "caution": "Some of these results are doubtful; see the notes after them.", "structure": {"cell": {"a": 5.483, "b": 7.629, "c": 4.862}, "sites": [["Pd", "4c", 0.0387, 0.25, 0.1587], ["Pd", "8d", 0.1791, 0.0718, 0.6762], ["B", "4c", 0.3886, 0.25, 0.9349]], "relaxed_in": "r²SCAN", "starting_structure": "a measured one from the Crystallography Open Database"}, "values": {"resistivity_300K_microohm_cm": 15, "resistivity_by_axis_300K_microohm_cm": {"a": 23, "b": 13, "c": 12}, "resistivity_rise_300K_percent_per_K": 0.38, "resistivity_77K_microohm_cm": 2.3, "resistivity_of_8nm_wire_along_best_of_three_axes_300K_microohm_cm": 24, "current_weighted_mean_free_path_300K_nm": 9.6, "drude_lifetime_300K_fs": 16, "electronic_thermal_conductivity_by_wiedemann_franz_300K_W_per_m_K": 50, "plasma_energy_eV": 4.5, "plasma_energy_by_axis_eV": {"a": 3.7, "b": 4.8, "c": 5.0}, "root_mean_square_fermi_speed_1e6_m_per_s": 0.53, "states_of_both_spins_at_fermi_level_per_eV_per_atom": 0.35, "electron_phonon_coupling_lambda": 0.28, "transport_electron_phonon_coupling": 0.27, "phonon_energy_below_which_half_of_the_transport_coupling_lies_meV": 15, "phonon_energy_below_which_half_of_the_resistivity_at_77K_lies_meV": 13}, "measured": ["Measured: resistivity 10 μΩ cm (293 K)."], "ground_state": {"method": "r²SCAN", "program": "dft", "energy_above_hull_meV_per_atom": 0, "magnetic_order": "none"}, "notes_on_the_results": {"notes": ["In μΩ cm, the resistivity is 1207 times the transport coupling, λ_tr, over the square of the plasma energy in eV, times 0.93 for how fully 300 K excites the phonons, and times 0.98 for the rest: the current favours the states that scatter least, and the bands change within kT of the Fermi level. The rise with temperature and the value at 77 K are by Ziman's formula, which at 77 K lay 10 to 80% above the full Boltzmann equation in our tests.", "The wire is a square one along c, the best of three directions at right angles, whose walls scatter every electron diffusely. Wires in other directions may differ: in our two tests on cubic metals, they gave up to 7% more in NiAl, and about twice as much in ReO₃.", "The mean free path isn't scaled to the converged plasma energy, and its convergence with the mesh for the Fermi surface wasn't checked. With an eighth of the points on the mesh for the Fermi surface, the resistivity comes out 3% lower, and changes by up to 5% along single directions, and the wire's differs by 3%. The full mesh's density of states is within 3% of the converged one. The phonons' own mesh wasn't refined. At q = (0, 0.5, 0), q = (0, 0.5, 0.5), q = (0.5, 0.5, 0) and q = (0.5, 0.5, 0.5) in the reciprocal axes of the cell that is given, where a distortion would double the primitive cell, the phonons are merely interpolated, so an instability there could be missed."]}, "run_times": {"this_property": ["r²SCAN single point (16 atoms, 48 k-points): 10 s on 4 vCPUs (AMD EPYC).", "r²SCAN single point (16 atoms, 420 k-points): 15 s on 16 vCPUs (AMD EPYC).", "r²SCAN relaxation (16 atoms, 200 k-points, 2 steps): 10 s on 16 vCPUs (AMD EPYC).", "r²SCAN DFPT electron–phonon coupling with its ground state, Boltzmann resistivity and Eliashberg equations (16 atoms, 216 k-points, 8-point q-mesh, 4,096-point fine k- and q-mesh): 6.1 h on 60 vCPUs (Intel Xeon).", "Together these used 369 vCPU-hours."]}}